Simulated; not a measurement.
{"property": "migration barrier of a dopant or an impurity", "host": "CdTe", "host_structure": "zinc-blende", "guest": "Mo", "defect": "interstitial Mo", "charge": 1, "unpaired_electrons": 5, "choice_of_charge": "A rough first look in r²SCAN tried the charges +4, +3, +2, +1 and 0. This one was taken as the lowest of those over part of the gap. It needn't be the stable one at a given Fermi level.", "definition": "The highest point of the lowest path that was found on which the guest can travel without end in at least one direction, counted from the defect's lowest form (a form is a relaxed local minimum), at a fixed charge and spin. As for diffusion in equilibrium, the path needn't pass through that form, though a guest that starts there has to get out of it first. The guest may take a host atom's site while that atom stays beside it (within 3.3 Å for the lowest form, unless the path has a lower one, and about 4.7 Å on the way, or 0.3 Å more in the larger cell). It leaves out the energy to form the defect, and any trapping at others.", "method": "Plane-wave PAW DFT in our DFT code, on the host's r²SCAN lattice, with the supercell fixed and all atoms free. Forms were relaxed from many starts and joined by climbing-image elastic bands, in r²SCAN at 420 eV, in 64 sites with 2×2×2 k-points. The search then went on from its low forms and hops in 128 sites with one mean-value k-point. In all it took 55 relaxations and 20 bands in r²SCAN. r²SCAN's barrier is from single points on the deciding structures, at 520 eV with 2×2×2 k-points. HSE06's adds to each of those the change from r²SCAN to HSE06 in the 64-site cell, where both relaxed the forms and the bands. HSE06 had no search of its own. The number of unpaired electrons was held, and a path on which it changes could be lower. A charged cell has a uniform background, and no correction, which would nearly cancel in a barrier. There is no zero-point, thermal, spin–orbit or added dispersion term.", "known_errors": "Against measured barriers of interstitials, r²SCAN missed 13 in covalent semiconductors, mostly silicon, by 0.11 eV on average (at worst 0.75 too low); 5 of H, Li and He in TiO₂, SnO₂ and In₂O₃ by 0.42 eV on average (at worst 1.15 too low); and 10 loosely measured ones, most in nitrides, by 0.43 eV on average (at worst 1.15 too low). HSE06 did about as well. None was of a halogen or in HfO₂, ZrO₂ or Al₂O₃, and a measured barrier can include trapping or be along a harder direction. The search can miss a lower form or path. A second one, with other random starts and twice the effort, moved 3 of 97 barriers by over 0.1 eV. VASP, on the same structures, came within 0.02 eV of 18 r²SCAN barriers of closed-shell defects in hosts with a gap, on average, and 0.11 at worst.", "migration_barrier_eV": {"r2SCAN": 0.23, "HSE06": 0.24}, "r2SCAN_barrier_is_for_travel": "in all three dimensions", "directions": {"about": "These are r²SCAN's as relaxed, and those by extent count from form A. Directions and planes are in the conventional cell, and stand for their equivalents, which together may span more dimensions than one path does. All but the lowest had a lighter search, and so are upper bounds.", "r2SCAN_barriers_by_extent_of_travel_eV": {"in all three dimensions": 0.23}}, "path": {"about": "Structures and energies here are r²SCAN's as relaxed, before the final single points, and energies count from form A. A letter stands for all of a form's copies by symmetry, and a hop may be taken either way. Up to five of the lowest forms are listed, with those on the path. Other atoms than those named may lie well off their sites.", "forms": {"A": {"r2SCAN_energy_eV": 0.0, "is": "Mo between the sites. Nearest to the guest are 4 Te at 2.91 to 2.94 Å and 6 Cd at 3.26 to 3.38 Å."}, "B": {"r2SCAN_energy_eV": 0.18, "is": "Mo between the sites. Nearest to the guest are 3 Te at 2.88 to 2.89 Å and 3 Cd at 2.95 Å."}, "C": {"r2SCAN_energy_eV": 0.53, "is": "Mo on a site of Cd, with a displaced Cd atom 2.9 Å from it. Nearest to the guest are 4 Te at 2.81 to 2.84 Å and 1 Cd at 2.90 Å."}}, "hops": [{"hop": 1, "between": ["A", "A"], "largest_moves": "Mo by 4.7 Å", "r2SCAN_energies_along_it_eV": [0.0, 0.13, 0.19, 0.23, 0.18, 0.12, 0.0], "is_the_highest": true}], "a_sequence_of_hops_that_repeats": [1], "at_the_highest_saddle": "Nearest to the guest are 4 Cd at 2.99 to 3.11 Å, 5 Te at 3.06 to 3.26 Å and 1 Te at 3.51 Å."}, "r2SCAN_as_relaxed_by_sites_in_the_supercell_eV": {"64": 0.22, "128": 0.23, "64, for the larger cell's form and saddle": 0.22}, "structures": {"about": "The cells are the host's r²SCAN ones. The atoms are those within 4.5 Å of the guest, in Å from it, as r²SCAN relaxed them. The saddle needn't lie beside the lowest form.", "space_group": "F-43m (216)", "conventional_cell_ang": [[6.557, 0.0, 0.0], [0.0, 6.557, 0.0], [0.0, 0.0, 6.557]], "supercell_ang": [[0.0, 13.115, 13.115], [13.115, 0.0, 13.115], [13.115, 13.115, 0.0]], "lowest_form": ["Mo 0.00 0.00 0.00", "Te -1.64 -1.68 1.71", "Te -1.64 1.72 -1.68", "Te 1.74 -1.66 -1.67", "Te 1.72 1.69 1.68", "Cd -3.26 0.02 0.01", "Cd 0.05 -3.30 0.01", "Cd 0.05 0.02 -3.31", "Cd 0.05 0.02 3.34", "Cd 0.05 3.34 0.01", "Cd 3.38 0.02 0.01"], "highest_saddle": ["Mo 0.00 0.00 0.00", "Cd -1.77 1.60 1.81", "Cd 1.83 1.59 -1.78", "Te 0.02 3.06 0.00", "Cd -1.67 -1.97 -1.70", "Cd 1.73 -1.96 1.70", "Te -3.20 -0.20 0.02", "Te 0.04 -0.20 -3.22", "Te 0.01 -0.20 3.23", "Te 3.26 -0.20 -0.01", "Te 0.02 -3.51 0.01"]}, "warnings_in_any_run_including_those_set_aside": {"cutoff_below_recommended": "The cutoff of 420 eV is below the recommended 500 eV.", "unstable_start": "The SCF energy dropped by 0.275 eV from the starting state, which is more than expected.", "changed_orbitals": "An atom's p, d or f electrons moved to other orbitals or atoms between two SCF runs.", "neb_end_point": "The last end point is roughly 0.004 eV above its minimum, with a residual force of 0.027 eV/Å, so the barrier from this end point is underestimated.", "neb_electronic_states": "The barrier may be based on energies from two different electronic states."}, "run_times": ["a first look at one charge, with several r²SCAN relaxations side by side, in our DFT code (65 atoms): 8,588 s on 16 vCPUs (AMD EPYC).", "a stretch of the search, which is many r²SCAN relaxations and elastic bands, in our DFT code, 4 runs (65 to 129 atoms): 3,213 to 7,115 s each on 32 vCPUs (AMD EPYC).", "r²SCAN single point, in our DFT code, 2 runs (65 atoms): 230 to 263 s each on 16 vCPUs (AMD EPYC).", "r²SCAN single point, at the higher cutoff and on the finer mesh, in our DFT code, 3 runs (129 atoms): 785 to 1,277 s each on 16 vCPUs (AMD EPYC, Intel Xeon).", "relaxations in r²SCAN and then in HSE06, in our DFT code, 2 runs (65 atoms): 730 to 773 s each on 32 vCPUs (AMD EPYC).", "elastic bands in r²SCAN and then in HSE06, with their ends' relaxations, in our DFT code (65 atoms): 3,724 s on 32 vCPUs (Intel Xeon).", "HSE06 single point, in our DFT code (65 atoms): 1,603 s on 16 vCPUs (AMD EPYC)."]}